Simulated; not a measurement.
{"material": "amorphous SiO₂/largely crystalline HfO₂ with an oxide layer of 75% La and 25% Ac", "family": "dipole layers between amorphous silica and largely crystalline hafnia", "design": {"dopant": "Ac", "codopant": "La", "share": 75}, "added_cations_1e14_per_cm2": {"Ac": 1.81, "La": 5.44}, "method": "Learned potentials made this structure. NEP89 quenched the two films, and PET-MAD relaxed them, and then, with every mass set to 25 u, melted the middle of the stack at 5000 K, held it at 3200 K for 4.5 ps, cooled it to 1400 K in 9 ps and then to 100 K, and relaxed it. r²SCAN at 500 eV (PAW, Γ point, dipole correction) then relaxed it for up to 12 steps, towards 0.12 eV/Å. Atoms tagged 0 stayed where the potentials put them, and those tagged 2 moved as one body. The undoped stacks' and crystalline oxides' values were calculated beforehand in the DFT code, with the same PAW files. A threshold shift is the vacuum step of a blank, which is the same stack with a layer of HfO₂, less this stack's.", "check_against_measurements": "This method missed its check: for six elements, differences between mean shifts were 0.32 V off, where 0.25 was allowed and predicting no change gives 0.44. That supports a large change's direction, and not its size. The other quantities are unchecked. No measured shift was compared for Ac.", "limits": "There is no silicon channel, gate metal or fixed charge, and the layer was put at the interface by hand. The potentials have no explicit long-range electrostatics. PET-MAD's energies favour large dipoles more than r²SCAN's do, so it probably exaggerates differences between layers. The slab's free faces can set its gap. The melt's height is fixed by an assumed volume for each oxide, which the added thickness mostly repeats.", "note": "This is one small glass. Its step scatters from glass to glass by 0.6 to 1.2 V, depending on the layer, so only the mean of many is a prediction. A state's shares are as the DFT code divides it among the atoms, and another division would give other shares.", "zero_of_the_shifts": "The blank only adds HfO₂ to HfO₂, which should shift nothing, yet its vacuum step lies 0.26 ± 0.05 V from that of the stack with no layer, for an unknown cause. So the zero of these shifts is unsure by about that much, and those from the blank were mostly more negative than the measured ones.", "threshold_shift_of_all_cells_V": {"mean": -0.598, "standard_error": 0.068, "cells": 128, "mean_from_the_stack_with_no_layer": -0.333}, "r2SCAN": {"vacuum_step_hafnia_less_silica_eV": -1.093, "slab_gap_eV": 4.236, "highest_filled_state_shares": {"O": 0.95, "Si": 0.0, "Hf": 0.05, "La": 0.0, "Ac": 0.0}, "lowest_empty_state_shares": {"O": 0.39, "Si": 0.0, "Hf": 0.61, "La": 0.0, "Ac": 0.0}, "threshold_shift_V": -0.851, "largest_force_left_eV_per_angstrom": 0.119, "dopants": {"Ac": {"effective_coordination_number": 6.04, "oxygen_bond_angstrom": 2.597, "share_of_its_oxygens_on_Si": 0.5, "share_of_its_oxygens_on_Hf": 0.64}, "La": {"effective_coordination_number": 5.83, "oxygen_bond_angstrom": 2.446, "share_of_its_oxygens_on_Si": 0.48, "share_of_its_oxygens_on_Hf": 0.48}}, "Si_O_Si_bridges": 40, "oxygens_on_one_Si": 16, "O_O_bonds": 0}, "structure_from_the_learned_potentials": {"cell_angstrom": [10.5, 10.5, 30.0], "elements": "O O O O O Si Si O Si Si Si Si O O O O O O Si O O O Si O Si Si O Si Si O O O O O O Si O O O O Si O O O O Si Si Si O O O Si Si Si O O O O O O O Si O O O Si O O Si Si O O Hf Hf O Hf Hf O Hf O O O O O Hf O O O O Hf O O Hf Hf Hf Hf Hf O Hf O O Hf Hf O O O O O O O O Hf O O Hf O Hf O O O O O Hf O O Hf O O O O O Hf O O O O Hf O Hf O O O Hf O O O La Ac O La O La O O La La Ac O O La O O O O", "tags": "11100010101011010011110001001100010111001110101101010011110111000111000021212112221112111112212111112221211122222222222121111112212221112112122211111111111111111111", "positions_angstrom": [[6.653, 0.627, 9.379], [1.008, 8.006, 9.63], [5.897, 1.06, 11.911], [3.056, 2.138, 5.546], [9.836, 2.84, 7.839], [6.588, 8.017, 8.795], [3.781, 4.646, 17.588], [6.633, 6.939, 7.591], [2.637, 8.166, 9.565], [5.746, 5.693, 7.103], [4.097, 1.646, 14.791], [9.728, 3.36, 6.284], [8.627, 10.484, 10.822], [1.6, 10.067, 14.095], [7.892, 8.933, 8.641], [2.157, 0.046, 11.565], [4.562, 0.267, 6.713], [6.863, 2.815, 7.779], [7.745, 6.789, 11.261], [10.386, 0.748, 12.583], [4.503, 0.131, 14.42], [6.527, 7.351, 10.273], [1.737, 2.535, 6.379], [1.404, 1.349, 7.456], [3.181, 6.99, 6.959], [0.141, 6.646, 9.971], [0.522, 5.616, 8.788], [4.098, 9.515, 7.58], [8.776, 0.81, 12.22], [0.428, 8.603, 12.299], [2.936, 9.624, 8.731], [5.341, 8.984, 8.469], [10.031, 4.957, 6.409], [7.886, 7.847, 12.472], [1.696, 6.51, 6.558], [2.387, 1.349, 10.614], [3.296, 7.73, 11.025], [2.27, 6.957, 13.318], [3.284, 7.019, 8.593], [5.412, 4.876, 8.464], [1.029, 10.072, 12.629], [0.945, 1.514, 9.82], [7.425, 5.38, 12.006], [1.871, 3.975, 7.148], [3.732, 5.08, 12.143], [6.883, 3.196, 6.184], [0.737, 7.061, 12.736], [2.914, 3.72, 12.628], [3.531, 8.483, 6.457], [1.66, 4.102, 13.519], [0.426, 2.668, 5.424], [3.615, 6.752, 12.36], [5.512, 3.273, 8.579], [0.095, 1.511, 8.411], [9.046, 6.782, 10.221], [0.696, 6.116, 11.413], [8.294, 4.218, 14.921], [10.301, 6.552, 13.933], [6.562, 4.777, 6.054], [3.924, 1.045, 10.065], [2.487, 2.79, 11.365], [8.157, 10.41, 9.261], [9.449, 0.382, 8.313], [4.343, 6.039, 6.379], [8.344, 2.953, 5.576], [5.515, 1.28, 10.389], [5.649, 2.914, 10.147], [4.909, 7.26, 13.121], [0.892, 5.282, 7.249], [4.426, 1.811, 6.337], [4.299, 2.592, 7.76], [5.72, 2.302, 5.489], [7.468, 1.845, 24.146], [8.19, 0.256, 19.781], [2.215, 0.702, 24.566], [0.396, 3.075, 20.455], [3.967, 1.852, 24.146], [6.014, 6.803, 17.18], [9.566, 7.771, 18.01], [2.212, 5.955, 24.574], [0.464, 3.105, 22.567], [9.215, 8.395, 24.515], [3.316, 5.534, 16.378], [6.925, 8.68, 15.104], [2.999, 0.269, 19.382], [5.719, 0.702, 24.569], [6.984, 1.857, 19.342], [0.004, 1.267, 15.823], [3.783, 9.065, 18.705], [7.673, 3.348, 20.44], [9.247, 1.821, 20.579], [0.462, 5.631, 22.759], [3.962, 7.105, 24.143], [1.306, 9.986, 16.025], [9.215, 9.763, 23.037], [3.732, 3.386, 20.265], [8.94, 4.067, 16.966], [6.44, 9.812, 20.385], [5.974, 2.042, 17.517], [9.339, 4.402, 20.943], [9.212, 5.953, 24.576], [0.464, 1.848, 24.147], [5.716, 9.766, 23.041], [9.012, 9.368, 20.918], [5.714, 5.958, 24.573], [4.406, 1.763, 19.136], [8.064, 7.014, 19.166], [10.387, 3.146, 18.429], [7.467, 0.38, 22.748], [5.714, 3.144, 24.521], [9.215, 3.14, 24.529], [2.214, 9.769, 23.037], [2.211, 8.396, 24.509], [0.464, 8.357, 22.556], [7.465, 7.102, 24.146], [0.464, 0.384, 22.751], [9.214, 4.512, 23.054], [7.474, 3.103, 22.567], [5.711, 8.398, 24.515], [0.837, 7.299, 18.569], [3.965, 8.357, 22.557], [6.127, 0.132, 17.124], [1.263, 2.424, 17.044], [2.718, 1.724, 15.669], [8.76, 9.72, 18.196], [7.232, 8.06, 20.619], [7.874, 2.325, 16.824], [7.469, 8.352, 22.559], [3.964, 5.63, 22.76], [2.323, 9.692, 20.885], [3.968, 0.383, 22.753], [5.714, 4.518, 23.051], [2.216, 3.143, 24.521], [8.529, 2.418, 12.211], [1.654, 0.507, 17.87], [5.613, 6.988, 20.304], [0.463, 7.104, 24.143], [2.126, 1.992, 20.338], [6.175, 5.772, 18.759], [9.213, 0.697, 24.567], [2.093, 4.471, 20.884], [7.466, 5.629, 22.76], [2.212, 4.516, 23.05], [3.966, 3.105, 22.564], [2.73, 3.49, 18.035], [3.962, 2.743, 13.471], [8.233, 0.032, 15.935], [2.845, 7.414, 20.193], [8.006, 0.22, 13.503], [5.991, 9.373, 13.004], [7.747, 4.422, 18.658], [1.324, 6.456, 15.886], [5.738, 4.09, 20.77], [5.375, 2.349, 15.511], [10.256, 3.056, 13.941], [8.0, 6.699, 14.577], [6.497, 3.418, 12.968], [2.529, 8.458, 16.171], [9.241, 6.181, 16.753], [4.869, 8.71, 16.568], [3.962, 5.379, 19.073], [0.341, 3.985, 16.055], [5.313, 4.07, 17.592], [10.216, 8.768, 16.205]]}, "structure_after_r2SCAN": {"cell_angstrom": [10.5, 10.5, 30.0], "elements": "O O O O O Si Si O Si Si Si Si O O O O O O Si O O O Si O Si Si O Si Si O O O O O O Si O O O O Si O O O O Si Si Si O O O Si Si Si O O O O O O O Si O O O Si O O Si Si O O Hf Hf O Hf Hf O Hf O O O O O Hf O O O O Hf O O Hf Hf Hf Hf Hf O Hf O O Hf Hf O O O O O O O O Hf O O Hf O Hf O O O O O Hf O O Hf O O O O O Hf O O O O Hf O Hf O O O Hf O O O La Ac O La O La O O La La Ac O O La O O O O", "tags": "11100010101011010011110001001100010111001110101101010011110111000111000021212112221112111112212111112221211122222222222121111112212221112112122211111111111111111111", "positions_angstrom": [[6.663, 0.635, 9.335], [1.012, 8.023, 9.593], [5.924, 1.059, 11.861], [3.056, 2.138, 5.546], [9.836, 2.84, 7.839], [6.588, 8.017, 8.795], [3.96, 4.759, 17.426], [6.633, 6.939, 7.591], [2.64, 8.177, 9.553], [5.746, 5.693, 7.103], [4.246, 1.732, 14.696], [9.728, 3.36, 6.284], [8.631, 10.505, 10.806], [1.74, 10.176, 14.023], [7.892, 8.933, 8.641], [2.217, 0.096, 11.496], [4.562, 0.267, 6.713], [6.863, 2.815, 7.779], [7.791, 6.849, 11.258], [10.447, 0.766, 12.538], [4.6, 0.186, 14.401], [6.543, 7.366, 10.278], [1.737, 2.535, 6.379], [1.404, 1.349, 7.456], [3.181, 6.99, 6.959], [0.153, 6.669, 9.953], [0.522, 5.616, 8.788], [4.098, 9.515, 7.58], [8.856, 0.906, 12.142], [0.52, 8.651, 12.268], [2.936, 9.624, 8.731], [5.341, 8.984, 8.469], [10.031, 4.957, 6.409], [7.972, 7.956, 12.418], [1.696, 6.51, 6.558], [2.433, 1.399, 10.551], [3.319, 7.777, 10.997], [2.346, 6.994, 13.277], [3.284, 7.019, 8.593], [5.412, 4.876, 8.464], [1.117, 10.123, 12.582], [0.955, 1.561, 9.808], [7.508, 5.48, 12.072], [1.871, 3.975, 7.148], [3.824, 5.153, 12.053], [6.883, 3.196, 6.184], [0.816, 7.107, 12.698], [3.037, 3.775, 12.526], [3.531, 8.483, 6.457], [1.791, 4.149, 13.428], [0.426, 2.668, 5.424], [3.689, 6.808, 12.316], [5.512, 3.273, 8.579], [0.095, 1.511, 8.411], [9.062, 6.807, 10.191], [0.731, 6.153, 11.386], [8.419, 4.26, 14.842], [10.38, 6.607, 13.895], [6.562, 4.777, 6.054], [3.956, 1.06, 9.984], [2.578, 2.855, 11.26], [8.158, 10.414, 9.248], [9.449, 0.382, 8.313], [4.343, 6.039, 6.379], [8.344, 2.953, 5.576], [5.534, 1.289, 10.352], [5.67, 2.92, 10.136], [4.968, 7.354, 13.071], [0.892, 5.282, 7.249], [4.426, 1.811, 6.337], [4.299, 2.592, 7.76], [5.72, 2.302, 5.489], [7.654, 1.989, 24.006], [8.367, 0.383, 19.677], [2.401, 0.846, 24.425], [0.576, 3.233, 20.317], [4.153, 1.996, 24.006], [6.208, 6.868, 17.01], [9.707, 7.862, 17.89], [2.398, 6.1, 24.433], [0.65, 3.249, 22.427], [9.401, 8.539, 24.375], [3.488, 5.607, 16.191], [7.061, 8.781, 15.021], [3.146, 0.392, 19.258], [5.906, 0.846, 24.429], [7.13, 1.967, 19.259], [0.167, 1.373, 15.7], [3.933, 9.203, 18.576], [7.845, 3.475, 20.303], [9.434, 1.955, 20.438], [0.648, 5.775, 22.619], [4.148, 7.25, 24.003], [1.421, 10.057, 15.948], [9.401, 9.907, 22.896], [3.9, 3.522, 20.094], [9.105, 4.148, 16.863], [6.607, 9.948, 20.317], [6.137, 2.135, 17.425], [9.515, 4.541, 20.809], [9.398, 6.098, 24.436], [0.65, 1.992, 24.006], [5.902, 9.91, 22.9], [9.196, 9.493, 20.79], [5.9, 6.102, 24.432], [4.573, 1.877, 19.014], [8.22, 7.111, 19.053], [10.561, 3.279, 18.308], [7.653, 0.524, 22.608], [5.9, 3.288, 24.38], [9.402, 3.284, 24.388], [2.4, 9.913, 22.897], [2.398, 8.541, 24.369], [0.65, 8.501, 22.416], [7.651, 7.246, 24.005], [0.65, 0.528, 22.61], [9.4, 4.656, 22.914], [7.66, 3.247, 22.427], [5.897, 8.542, 24.375], [0.986, 7.369, 18.382], [4.152, 8.502, 22.417], [6.243, 0.239, 17.012], [1.433, 2.533, 16.916], [2.895, 1.879, 15.587], [8.889, 9.81, 18.103], [7.392, 8.183, 20.489], [8.05, 2.388, 16.781], [7.656, 8.496, 22.419], [4.15, 5.774, 22.62], [2.492, 9.838, 20.766], [4.154, 0.528, 22.613], [5.901, 4.662, 22.911], [2.403, 3.287, 24.38], [8.68, 2.509, 12.034], [1.798, 0.616, 17.75], [5.77, 7.136, 20.152], [0.649, 7.248, 24.002], [2.295, 2.138, 20.195], [6.344, 5.89, 18.627], [9.4, 0.841, 24.426], [2.283, 4.624, 20.741], [7.653, 5.774, 22.619], [2.398, 4.66, 22.909], [4.153, 3.249, 22.424], [2.897, 3.626, 17.918], [4.088, 2.786, 13.349], [8.376, 0.122, 15.844], [3.026, 7.526, 20.114], [8.039, 0.458, 13.458], [6.083, 9.441, 12.965], [7.909, 4.532, 18.534], [1.451, 6.532, 15.82], [5.911, 4.246, 20.62], [5.557, 2.438, 15.364], [10.383, 3.124, 13.821], [8.07, 6.737, 14.521], [6.633, 3.406, 12.986], [2.658, 8.552, 16.063], [9.376, 6.254, 16.658], [4.996, 8.798, 16.461], [4.143, 5.534, 18.889], [0.493, 4.075, 15.934], [5.484, 4.162, 17.451], [10.33, 8.861, 16.097]]}, "run_times": ["melt and quench of 2 cells with the learned potential PET-MAD, 64 runs (164 atoms): 1,995 to 6,386 s each on 4 vCPUs (AMD EPYC, Intel Xeon).", "r²SCAN relaxation, 128 runs (164 atoms): 280 to 3,078 s each on 16 vCPUs (AMD EPYC, Intel Xeon).", "HSE06 single point, 4 runs (164 atoms): 790 to 1,304 s each on 16 vCPUs (AMD EPYC, Intel Xeon)."]}